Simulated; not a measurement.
{"formula": "Ag2MnGeS4", "space_group": "I-4", "property": "surface energy and band edges", "of": {"face": "(1 2 3)", "terminations": ["Ag, with Ag at 0.52 Å beneath it as cut", "S, with S at 0.41 Å beneath it as cut"]}, "method": {"name": "r²SCAN on a slab", "program": "dft"}, "notes": ["The cut isn't flat, but goes round some atoms.", "The cut breaks 5.9 Ag–S (2.54 to 2.58 Å), 2.4 Ge–S (2.23 Å) and 1.2 Mn–S (2.41 Å) bonds per nm², for the two new faces together.", "The slab's two sides differ, so its energy and stress are their means, and any pair of numbers is in the order of the terminations.", "The slab is bare and stoichiometric. A learned potential (PET-OMat) chose its cut.", "The remaining notes are on the crystal's structure and ground state.", "r²SCAN can choose the wrong magnetic order, or give one to a crystal that really has none."], "caution": "Some of these results are doubtful; see the notes after them.", "values": {"mean_surface_energy_J_per_m2": null, "ionisation_energy_eV": null, "electron_affinity_eV": null}, "structure": {"cell": {"a": 5.735, "c": 10.742}, "sites": [["Ag", "2a", 0, 0, 0], ["Ag", "2c", 0, 0.5, 0.25], ["Mn", "2b", 0, 0, 0.5], ["Ge", "2d", 0, 0.5, 0.75], ["S", "8g", 0.2147, 0.2654, 0.6301]], "relaxed_in": "r²SCAN", "starting_structure": "a calculated one, made by putting other elements into a structure from the Materials Project or the Crystallography Open Database and relaxing it with the learned potential PET-OMat", "slab": {"atoms": 128, "thickness_A": 16.7, "surface_cell": {"a": 12.82, "b": 13.46, "gamma": 101.0}}}, "ground_state": {"method": "r²SCAN", "program": "dft", "energy_above_hull_meV_per_atom": 0, "magnetic_order": "antiferromagnetic"}, "notes_on_the_results": {"notes": ["As cut, the slab has an electric field inside, from a polar cut or from charge that passes between its sides, and it wasn't relaxed. Another termination of this face needn't have one. Such a field tilts a slab's levels, and makes its energy depend on its thickness. So its figures are unreliable, and none is given as a value.", "The remaining notes are on the crystal's structure and ground state.", "Without a U, the gap in r²SCAN of a compound with moments on an open d shell can be several times too narrow."], "on_the_method": {"known_error": "None applies, since it gives no value."}}, "run_times": {"this_property": ["The learned potential PET-OMat, first guess at the structure, which DFT may not use (16 atoms): 9 s on 4 vCPUs (AMD EPYC).", "The learned potential PET-OMat, screening and relaxations of candidate slabs, 6 runs: from 61 s (at most 96 atoms, 1 face) to 8.6 min (at most 96 atoms, 13 faces) on 16 vCPUs, summing to 16 min.", "r²SCAN single point, 21 runs (spin-polarised): from 34 s (32 atoms, 16 k-points, cell with vacuum) to 31 min (96 atoms, 35 k-points, cell with vacuum) on 16 vCPUs, summing to 2.0 h.", "r²SCAN single point, 6 runs (16 atoms, spin-polarised): from 21 s (36 k-points) to 55 s (108 k-points) on 4 vCPUs, summing to 3.6 min.", "r²SCAN single point (48 atoms, 12 k-points, spin-polarised, cell with vacuum): 5 s on one H100 GPU.", "r²SCAN single point, 2 runs (128 atoms, 25 k-points, spin-polarised, cell with vacuum): 20 to 22 min each on 32 vCPUs (Intel Xeon).", "r²SCAN relaxation in a fixed cell, 4 runs (spin-polarised, cell with vacuum): from 60 s (48 atoms, 4 k-points, 9 steps) to 5.3 min (80 atoms, 9 k-points, 6 steps) on 16 vCPUs, summing to 10 min.", "r²SCAN single point with band energies, 2 runs (80 atoms, bands at 17 k-points, spin-polarised, cell with vacuum): 5.6 min (6 k-points) and 7.9 min (12 k-points) on 16 vCPUs (AMD EPYC).", "r²SCAN single point with band energies (16 atoms, 18 k-points, bands at 1 k-point, spin-polarised): 18 s on 4 vCPUs (AMD EPYC).", "HSE06 single point with band energies (16 atoms, 18 k-points, bands at 4 k-points, spin-polarised): 68 s on 16 vCPUs (Intel Xeon).", "HSE06 single point, 2 runs (48 atoms, 4 k-points, spin-polarised, cell with vacuum): 3.5 to 7.8 min each on 16 vCPUs.", "Together these used 69 vCPU-hours and 5 s of an H100.", "These runs were for 9 cuts of its faces together."]}}